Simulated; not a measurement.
{"formula": "TiRh3", "space_group": "Pm-3m", "property": "relaxed structure and ground state", "method": {"name": "OFR2", "program": "VASP 6.6.1", "in_general": "The crystal is relaxed with density functional theory in VASP, a plane-wave PAW code, using OFR2, a meta-GGA functional that takes the density's Laplacian in place of the orbitals' kinetic energy, with spin. DFT starts from a learned potential's guess (PET-MAD or PET-OMat) where that lies near the starting structure, and from the starting structure too where the guess goes far. A few collinear magnetic orders are tried wherever a moment survives, and the relaxation keeps the starting symmetry unless such an order lowers it. All this is at 0 K, for perfectly ordered crystals, without zero-point energy, spin–orbit coupling, a Hubbard U or long-range dispersion forces. VASP gives the energies, forces and stresses, and our own optimiser moves the atoms and the cell, with the stress corrected for the finite cutoff. In our tests 14 of 17 magnets with up to four atoms gave a result, for 4 to 38 core-hours each, and most larger ones hadn't after three hours on 16 CPUs. Its stress missed its energy's slope by enough to move the volumes of elemental H, Mn and Fe by 4 to 5%, and its forces on Zr were noisy by up to 0.08 eV/Å. Two elements that it doesn't take here converged in it to energies that seem too low by over 0.1 eV per atom, and a compound could do the same.", "caveats": ["In our tests this functional took one or more elements, which it isn't run on, to energies that seem too low by over 0.1 eV per atom. A compound could do the same."]}, "structure": {"cell": {"a": 3.807}, "sites": [["Ti", "1a", 0, 0, 0], ["Rh", "3c", 0, 0.5, 0.5]], "relaxed_in": "OFR2", "starting_structure": "a measured one from the Crystallography Open Database", "before_relaxation": {"space_group": "Pm-3m", "cell": {"a": 3.822}, "sites": [["Ti", "1a", 0, 0, 0], ["Rh", "3c", 0, 0.5, 0.5]]}}, "values": {"volume_Å3_per_atom": 13.79, "density_g_per_cm3": 10.74, "formation_energy_eV_per_atom": -0.642, "band_gap_eV": 0.0, "magnetic_order": "none"}, "measured": ["Measured at an unlisted temperature: a = 3.822 Å (Transactions of the American Institute of Mining, Metallurgical and Petroleum Engineers 215, 976, 1959; COD 1537861). The relaxed volume is 1.2% smaller."], "notes_on_the_results": {"notes": ["Relaxed TiRh₃: space group Pm-3m, 4 atoms in the primitive cell, 13.79 Å³ per atom, 10.74 g/cm³", "Neighbours: Ti has 12 Rh at 2.69 Å [cuboctahedron]. Rh has 4 Ti at 2.69 Å and 8 Rh at 2.69 Å [cuboctahedron]. The shortest Ti–Ti distance is 3.81 Å.", "Formation energy: −0.642 eV per atom, from hcp Ti (space group P6_3/mmc) and fcc Rh (space group Fm-3m).", "Magnetism: no moments. No lower state came from starting with parallel spins.", "Band gap (OFR2): none, so it is a metal. The density of states at the Fermi level, averaged over about 0.1 eV, is 0.86 per eV per atom."]}, "run_times": {"this_calculation": ["VASP, OFR2 single point, 3 runs (4 atoms, light settings): from 28 s (5×5×5 k-mesh, spin-polarised) to 83 s (500 k-points, spin-polarised) on 4 vCPUs, summing to 2.6 min.", "The learned potential PET-OMat, finite-difference Hessian to precondition DFT's relaxation, 2 runs (4 atoms): 7 to 11 s each on 4 vCPUs.", "VASP, OFR2 relaxation (4 atoms, 500 k-points, 3 steps): 2.5 min on 4 vCPUs (AMD EPYC).", "VASP, OFR2 relaxation (4 atoms, 2,048 k-points, 3 steps): 2.1 min on 16 vCPUs (AMD EPYC).", "VASP, OFR2 single point with band energies (4 atoms, 864 k-points, bands at 85 k-points): 2.2 min on 4 vCPUs (AMD EPYC).", "Together these used 64 vCPU-minutes."]}}